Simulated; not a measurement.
{"formula": "TlNpO4", "space_group": "C2/c", "property": "effective masses", "method": {"name": "r²SCAN without spin–orbit coupling or phonons, as the bare bands' conductivity masses, averaged over each edge's carriers at 300 K", "program": "The DFT code and BoltzTraP2 26.3.1"}, "notes": ["A carrier's mass is the harmonic mean over directions.", "The distance to the next band is the least at one k-point, among the states within 0.1 eV of the edge.", "A density-of-states mass gives the effective density of states at 300 K, and can lie under the conductivity mass where a band isn't parabolic.", "Values are capped at 50 mₑ. A heavier mass is only rough, and the interpolation's noise can make it far too light.", "In reality an actinide's 5f bands are much changed by spin–orbit coupling and by correlation, which are left out, so the figures for any edge that is made of them are only a rough guide.", "Coordinates of k are in the reciprocal axes of the conventional cell.", "The remaining notes are on the crystal's structure and ground state.", "Where empty 5f levels set the gap, that in r²SCAN can be far narrower than a hybrid functional's, and we haven't tested it against measurement.", "With spin–orbit coupling a gap in r²SCAN is usually too narrow, so it needn't be nearer the real one than the gap without."], "caution": "Some of these results are doubtful; see the notes after them.", "structure": {"cell": {"a": 13.002, "b": 5.433, "c": 6.027, "beta": 106.32}, "sites": [["Tl", "4e", 0, 0.2175, 0.25], ["Np", "4c", 0.25, 0.25, 0], ["O", "8f", 0.115, 0.3839, 0.9314], ["O", "8f", 0.2013, -0.0152, 0.1647]], "relaxed_in": "r²SCAN", "starting_structure": "a calculated one from the Alexandria database"}, "values": {"electron_mass_mₑ": "over 50", "electron_masses_by_direction_mₑ": {"along a": "over 50", "normal to the ab plane": "over 50", "along b": "over 50"}, "electron_density_of_states_mass_mₑ": 39, "effective_density_of_conduction_states_at_300_K_per_cm3": 6.1e+21, "conduction_bottom_at": "zone-boundary point k = (1, 0, 0)", "distance_to_the_next_conduction_band_eV": 0.0, "hole_mass_mₑ": 2.9, "hole_masses_by_direction_mₑ": {"along b": 1.9, "at 11° from the normal to the bc plane": 2.5, "at 11° from c": 10}, "hole_density_of_states_mass_mₑ": 4.7, "effective_density_of_valence_states_at_300_K_per_cm3": 2.5e+20, "valence_top_at": "near k = (0, 0.44, 0)", "distance_to_the_next_valence_band_eV": 0.08}, "ground_state": {"method": "r²SCAN", "program": "dft", "energy_above_hull_meV_per_atom": 40, "magnetic_order": "none"}, "notes_on_the_results": {"notes": ["Electrons, whose edge lies at the zone-boundary point k = (1, 0, 0): 130 mₑ along a, 220 normal to the ab plane and 260 along b, with a harmonic mean of 190. Their density-of-states mass, with all bands and valleys, is 39.1 mₑ. At the edge's own wavevector, the next band lies 0.05 eV higher. Among the states within 0.1 eV of the edge, that vertical distance falls to zero.", "HSE06 puts the valence top near k = (0, 0.33, 0), so the holes' masses may differ from these.", "The gap of these bands, 1.51 eV, is well under HSE06's with spin–orbit coupling, 2.62, so their edges may be other states than the real ones, or have other shapes."], "on_the_method": {"known_error": "We have no test on bands as narrow as its electrons', whose masses depend strongly on the functional, and whose real carriers often hop as small polarons."}}, "run_times": {"this_property": ["r²SCAN single point with band energies, 2 runs (12 atoms, 48 k-points): 17 s (bands at 1 k-point) and 34 s (bands at 80 k-points) on 4 vCPUs (Intel Xeon).", "r²SCAN single point with band energies, 4 runs (12 atoms, 48 k-points): from 17 s (bands at 165 k-points) to 23 s (bands at 320 k-points) on 16 vCPUs (Intel Xeon), summing to 75 s.", "BoltzTraP2, band interpolation and Boltzmann transport (12 atoms, 8 bands, 502 irreducible k-points): 12 s on 4 vCPUs (AMD EPYC).", "Together these used 24 vCPU-minutes."]}}